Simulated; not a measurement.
{"formula": "CsZnScSe3", "space_group": "Cmcm", "property": "spin–orbit splittings at the band edges", "method": {"name": "r²SCAN with spin–orbit coupling", "program": "dft", "known_error": "In our tests on 11 semiconductors with no atom heavier than tellurium, r²SCAN's split-off energies were typically 5% under the measured ones (in Carrier and Wei, arXiv:cond-mat/0403409), while its gaps are usually too narrow, and its spin splittings have had only one test against measurement (Sakano et al., arXiv:1205.3005)."}, "notes": ["The bands, and so the gap, were made self-consistent with spin–orbit coupling, with no atom moved.", "The crystal has an inversion, which with time reversal keeps every level twofold, so no band's spins are split.", "Coordinates of k are in the reciprocal axes of the conventional cell.", "The remaining notes are on the crystal's structure and ground state.", "The gap in r²SCAN+rVV10 is typically 20 to 30% too narrow, by our tests."], "caution": "Some of these results are doubtful; see the notes after them.", "values": {"r²SCAN_gap_without_the_coupling_eV": 1.99, "r²SCAN_gap_with_the_coupling_eV": 1.9, "valence_top_at": "Γ", "conduction_bottom_at": "zone-boundary point k = (0, 1, 0)", "valence_spin_splitting_meV": 0, "valence_spin_splitting_coefficient_α_eV_Å": 0, "conduction_spin_splitting_meV": 0, "conduction_spin_splitting_coefficient_α_eV_Å": 0}, "structure": {"cell": {"a": 3.979, "b": 15.824, "c": 10.48}, "sites": [["Cs", "4c", 0, 0.2564, 0.25], ["Zn", "4c", 0, 0.5391, 0.25], ["Sc", "4a", 0, 0, 0], ["Se", "4c", 0, 0.9452, 0.25], ["Se", "8f", 0, 0.3859, 0.5497]], "relaxed_in": "r²SCAN+rVV10", "starting_structure": "a calculated one, made by putting other elements into a structure from the Materials Project or the Crystallography Open Database and relaxing it with the learned potential PET-OMat"}, "ground_state": {"method": "r²SCAN+rVV10", "program": "dft", "energy_above_hull_meV_per_atom": 0, "magnetic_order": "none"}, "notes_on_the_results": {"notes": ["Without the coupling, the valence edge at Γ has three levels within 375 meV. With it, the second pair of levels there lies 177 meV lower than the first, and the third 556 meV lower. The closest fit to one threefold level has a split-off energy of 359 meV. That doesn't count as a value, since levels so far apart may be unrelated, and fit by chance.", "Without the coupling, the conduction edge isn't a threefold level that lies clear of the other bands, so it gets no split-off energy."]}, "run_times": {"this_property": ["r²SCAN single point, 2 runs (12 atoms): 10 s (48 k-points) and 19 s (120 k-points) on 4 vCPUs (AMD EPYC).", "r²SCAN single point with band energies (12 atoms, 48 k-points, bands at 66 k-points): 10 s on 16 vCPUs (AMD EPYC).", "r²SCAN single point with band energies (12 atoms, 48 k-points, bands at 30 k-points): 20 s on 4 vCPUs (AMD EPYC).", "r²SCAN+SOC single point with band energies (12 atoms, 48 k-points, with a search for the band edges over many further k-points): 18 s on 16 vCPUs (AMD EPYC).", "Together these used 11 vCPU-minutes."]}}